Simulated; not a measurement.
{"formula": "Li3Y2PuTe6", "space_group": "C2/m", "property": "Bader charges", "method": {"name": "r²SCAN+rVV10, with Bader's analysis of the density", "program": "our DFT code", "known_error": "In our tests on over 100 crystals, our DFT code's and VASP's mean charges of an element differed by 0.01 e in the median, and by about 0.3 e at most, in perchlorates, where our DFT code's match a calculation with all the electrons."}, "notes": ["A Bader charge is not an oxidation state: in a salt it's usually smaller, and in an alloy it also counts how the atoms share the space.", "Our own script averages the atoms' charges, and gives any maximum of the density on a bond between two like atoms of a non-metal or metalloid to those atoms.", "The values leave out spin–orbit coupling.", "The remaining notes are on the crystal's structure and ground state.", "A partly filled 5f shell has several states in r²SCAN, and a calculation can end in one that is up to 0.1 eV per atom above the lowest, with another gap and another ranking of the magnetic orders.", "With moments on an open 5f shell, the gap in r²SCAN+rVV10 was typically one to two thirds of HSE06's in our tests, both without spin–orbit coupling, which may narrow them.", "r²SCAN+rVV10 can choose the wrong magnetic order, or give one to a crystal that really has none."], "caution": "The crystal's structure or ground state is in some doubt; see the notes after the results.", "structure": {"cell": {"a": 7.562, "b": 13.067, "c": 7.436, "beta": 109.61}, "sites": [["Li", "2a", 0, 0, 0], ["Li", "4g", 0, 0.3332, 0], ["Y", "4h", 0, 0.1667, 0.5], ["Pu", "2d", 0, 0.5, 0.5], ["Te", "4i", 0.2461, 0, 0.757], ["Te", "8j", 0.2459, 0.1692, 0.2438]], "relaxed_in": "r²SCAN+rVV10", "starting_structure": "a calculated one from the Alexandria database"}, "values": {"mean_charges_e": {"Li": 0.91, "Y": 1.86, "Pu": 1.59, "Te": -1.34}, "mean_basin_volumes_Å3": {"Li": 4.3, "Y": 16.3, "Pu": 22.8, "Te": 46.3}}, "ground_state": {"method": "r²SCAN+rVV10", "program": "our DFT code", "energy_above_hull_meV_per_atom": 2, "magnetic_order": "antiferromagnetic", "kind_of_order_is_decided_in_this_method": false}, "notes_on_the_results": {"notes": ["The remaining notes are on the crystal's structure and ground state.", "The ground state's moments on plutonium are the spins alone, without the orbital moments that spin–orbit coupling brings. The real moments on plutonium, and their order, may be quite different, or they may vanish.", "The magnetic order is undecided, since the lowest states are too close to rank with confidence.", "The gap depends on the order: in r²SCAN+rVV10 and on the same k-points, another state, with a net moment of 5.0 μB per formula unit, has a gap that is 0.18 eV narrower."]}, "run_times": {"this_property": ["Our DFT code, r²SCAN+rVV10 single point with Bader charges (24 atoms, 75 k-points, spin-polarised): 3.6 min on 16 vCPUs (Intel Xeon)."]}}